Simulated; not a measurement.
{"formula": "Na3Fe(CO3)(PO4)", "space_group": "P2_1/m", "property": "effective masses", "method": {"name": "r²SCAN+U without spin–orbit coupling or phonons, as the bare bands' conductivity masses, averaged over each edge's carriers at 300 K", "program": "The DFT code and BoltzTraP2 26.3.1"}, "notes": ["A carrier's mass is the harmonic mean over directions.", "The distance to the next band is the least at one k-point, among the states within 0.1 eV of the edge.", "The masses are averaged over magnetic domains.", "The moments are held in their order, which a real crystal may have lost at 300 K. Another order, even of nearly the same energy, can halve or double a heavy mass.", "Values are capped at 50 mₑ. A heavier mass is only rough, and the interpolation's noise can make it far too light.", "These masses can depend strongly on the U, and with the same U two codes differed by a quarter in one of our tests. Real carriers in such a crystal may hop as small polarons, which are left out.", "The remaining notes are on the crystal's structure and ground state.", "In our tests on oxides, the gap in r²SCAN with a U missed measured ones by 0.5 eV on average, and was about as often too wide as too narrow.", "r²SCAN+U can choose the wrong magnetic order, or give one to a crystal that really has none."], "caution": "Some of these results are doubtful; see the notes after them.", "structure": {"cell": {"a": 5.137, "b": 6.559, "c": 8.983, "beta": 89.43}, "sites": [["Na", "2e", 0.2337, 0.25, 0.4179], ["Na", "4f", 0.2499, 0.5007, 0.7626], ["Fe", "2e", 0.7803, 0.25, 0.853], ["C", "2e", 0.7266, 0.25, 0.5585], ["P", "2e", 0.3001, 0.25, 0.0874], ["O", "2e", 0.1659, 0.25, 0.9361], ["O", "2e", 0.5172, 0.25, 0.6388], ["O", "2e", 0.5987, 0.25, 0.0644], ["O", "2e", 0.7144, 0.25, 0.4159], ["O", "2e", 0.9499, 0.25, 0.6234], ["O", "4f", 0.222, 0.0621, 0.1825]], "relaxed_in": "r²SCAN+U (U = 2.5 eV on Fe)", "starting_structure": "a measured one from the Crystallography Open Database"}, "values": {"electron_mass_mₑ": 1.6, "electron_masses_by_direction_mₑ": {"at 19° from the normal to the bc plane": 1.5, "at 19° from c": 1.6, "along b": 1.8}, "electron_density_of_states_mass_mₑ": 1.1, "effective_density_of_conduction_states_at_300_K_per_cm3": 3e+19, "distance_to_the_next_conduction_band_of_its_spin_eV": 0.05, "hole_mass_mₑ": "over 50", "hole_masses_by_direction_mₑ": {"along b": "over 50", "at 2° from a": "over 50", "at 2° from the normal to the ab plane": "over 50"}, "hole_density_of_states_mass_mₑ": 37, "effective_density_of_valence_states_at_300_K_per_cm3": 5.6e+21, "distance_to_the_next_valence_band_of_its_spin_eV": 0.0}, "ground_state": {"method": "r²SCAN+U", "program": "dft", "energy_above_hull_meV_per_atom": 0, "magnetic_order": "antiferromagnetic"}, "notes_on_the_results": {"notes": ["Holes: 4100 mₑ along b, 5500 at 2° from a and 15000 at 2° from the normal to the ab plane, with a harmonic mean of 6100. Their density-of-states mass, with all bands and valleys, is 36.6 mₑ. At the edge's own wavevector, the next band of its spin lies 0.01 eV lower. Among the states within 0.1 eV of the edge, that vertical distance falls to zero.", "The magnetic cell is twice as large as the crystal's primitive cell. That folds the bands, so the next band can be the same one, brought from another wavevector."], "on_the_method": {"known_error": "We have no test on magnets or on bands as narrow as its holes', whose masses depend strongly on the functional and the U, and whose real carriers often hop as small polarons."}}, "run_times": {"this_property": ["r²SCAN+U single point with band energies, 5 runs (52 atoms, 72 k-points, spin-polarised): from 85 s (bands at 50 k-points) to 5.2 min (bands at 320 k-points) on 16 vCPUs (AMD EPYC), summing to 17 min.", "BoltzTraP2, band interpolation and Boltzmann transport (52 atoms, 14 bands, 382 irreducible k-points): 8 s on 4 vCPUs (AMD EPYC).", "Together these used 4.6 vCPU-hours."]}}